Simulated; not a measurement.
{"formula": "CsPdCl3", "space_group": "Pm-3m", "property": "band gap", "method": {"name": "HSE06, without phonons or spin–orbit coupling", "program": "dft", "known_error": "In our one test on a magnet of a 4d or 5d metal HSE06's gap was about 2 eV wider than the measured one, and in 44 magnetic insulators of 3d metals it missed by 0.7 eV on average."}, "notes": ["Whether the gap is direct is judged in the zone of the magnetic cell, which is twice as large as the crystal's primitive cell and folds its bands.", "The remaining notes are on the crystal's structure and ground state.", "r²SCAN+rVV10 can choose the wrong magnetic order, or give one to a crystal that really has none."], "caution": "The crystal's structure or ground state is in some doubt; see the notes after the results.", "structure": {"cell": {"a": 4.995}, "sites": [["Cs", "1a", 0, 0, 0], ["Pd", "1b", 0.5, 0.5, 0.5], ["Cl", "3c", 0, 0.5, 0.5]], "relaxed_in": "r²SCAN+rVV10", "starting_structure": "a calculated one from the Open Quantum Materials Database"}, "values": {"band_gap_eV": 1.39, "gap_type": "indirect", "least_direct_gap_eV": 2.17, "sizes_of_the_largest_moments_within_atomic_spheres_μB": {"Pd": 1.03}}, "ground_state": {"method": "r²SCAN+rVV10", "program": "dft", "energy_above_hull_meV_per_atom": 0, "band_gap_eV": 0.34, "magnetic_order": "antiferromagnetic"}, "notes_on_the_results": {"notes": ["The remaining notes are on the crystal's structure and ground state.", "Learned potentials relaxed some other structures of this formula and put them higher, and DFT didn't calculate them, so one may still be lower."]}, "run_times": {"this_property": ["HSE06 single point with band energies (10 atoms, 3×3×3 k-mesh, bands at 2 k-points, spin-polarised): 18 s on 16 vCPUs (Intel Xeon)."]}}